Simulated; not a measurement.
{"formula": "UNp2HfN4", "space_group": "P2/m", "property": "orbital make-up of the electronic states", "method": {"name": "r²SCAN, with Löwdin's projections of the states", "program": "our DFT code", "known_error": "In our tests on 61 crystals, our DFT code and VASP agreed within 0.05 eV on a centre and 1 point on a share nine times in ten, but another choice of orbitals often changes a share by 10 to 60% of itself, and typically moves a centre by 0.1 eV, or by 0.3 for an early metal's d and 0.7 for a metal's p."}, "notes": ["Our DFT code projects the states on free atoms' orbitals, made orthogonal by Löwdin's method, and our own script averages over energy, so counts and shares are approximate.", "A shell's centre is the mean energy of the middle 80% of its filled states, over all its element's atoms, and its marks are the means around their 10% and 90% points. Its count includes its share of the bonds, so a formally empty shell has one too.", "What a shell has below the lowest energy that is counted, as in the 2s bands of N, O and F, is left out, so its count can be short.", "Energies are from the Fermi level, and states are counted down to −12 eV. A shell may have gaps between its marks, so its centre is a mean and needn't be a level. Weight in a distant band can pull a mark far out, and the centre too.", "In reality the 5f states of U and Np are much changed by spin–orbit coupling and by correlation, which are left out, so their figures are only a rough guide.", "Densities of states are of both spins, and are converged to about 5%, except beside narrow peaks and in dips. Those at the Fermi level are averaged over about 0.1 eV, so beside a steep edge they take in its tail.", "The rest of the states lies in shells that aren't named, such as most elements' outer s, or in no orbital, as between the atoms. Most metals' empty p shells aren't projected on, so their neighbours' counts and shares take in part of that weight.", "The d shells of U and Np are wide enough to take in part of the neighbours' states, so their weight in the filled states and at the Fermi level can be too high.", "These states are calculated without spin–orbit coupling, which would split Hf 5d.", "The remaining notes are on the crystal's structure and ground state.", "A partly filled 5f shell has several states in r²SCAN, and a calculation can end in one that is up to 0.1 eV per atom above the lowest, with another gap and another ranking of the magnetic orders. In our tests, r²SCAN's volumes for metals with moments on uranium, plutonium or americium ran from 6% too small to 15% too large. In our tests against measurement, r²SCAN bound U₂N₃ too strongly, by 0.12 to 0.15 eV per atom, though it had UN's formation energy right.", "The ground state's moments on uranium and neptunium are the spins alone, without the orbital moments that spin–orbit coupling brings. The real moments on uranium and neptunium, and their order, may be quite different, and in many such metals they vanish.", "DFT can miss strong correlation in the 5f bands of uranium and neptunium, so the real states at the Fermi level may be quite different.", "r²SCAN can give a metal moments that are too large, or that the real one lacks, and can choose the wrong order."], "structure": {"cell": {"a": 5.894, "b": 3.366, "c": 5.91, "beta": 108.75}, "sites": [["U", "1a", 0, 0, 0], ["Np", "1f", 0, 0.5, 0.5], ["Np", "1g", 0.5, 0, 0.5], ["Hf", "1e", 0.5, 0.5, 0], ["N", "2m", 0.269, 0, 0.7795], ["N", "2n", 0.2573, 0.5, 0.2255]], "relaxed_in": "r²SCAN", "starting_structure": "a calculated one from the Alexandria database"}, "values": {"filled_shells": {"U 6d": {"electrons_per_atom": 2.0, "centre_eV": -3.75, "lower_mark_eV": -5.9, "upper_mark_eV": -0.7}, "U 5f": {"electrons_per_atom": 2.7, "centre_eV": -1.47, "lower_mark_eV": -4.3, "upper_mark_eV": -0.3}, "Np 6d": {"electrons_per_atom": 1.9, "centre_eV": -3.1, "lower_mark_eV": -5.7, "upper_mark_eV": -0.5}, "Np 5f": {"electrons_per_atom": 4.0, "centre_eV": -1.11, "lower_mark_eV": -3.0, "upper_mark_eV": -0.4}, "Hf 5d": {"electrons_per_atom": 2.1, "centre_eV": -3.71, "lower_mark_eV": -5.6, "upper_mark_eV": -0.7}, "N 2p": {"electrons_per_atom": 3.8, "centre_eV": -4.23, "lower_mark_eV": -5.7, "upper_mark_eV": -2.9}}, "states_at_the_fermi_level_per_eV_per_atom": 0.48, "mean_states_per_eV_per_atom_in_ranges_from_the_fermi_level": {"−1.5 to 0 eV": 0.88, "−0.3 to 0 eV": 0.57, "0 to 0.3 eV": 0.55, "0 to 1.5 eV": 1.38}, "shares_at_the_fermi_level_percent": {"Np 5f": 44, "U 5f": 26, "Np 6d": 13, "Hf 5d": 5, "U 6d": 5, "N 2p": 4, "the rest": 3}, "states_at_the_fermi_level_per_eV_per_atom_of_its_element": {"U 6d": 0.21, "U 5f": 0.97, "Np 6d": 0.25, "Np 5f": 0.84, "Hf 5d": 0.21, "N 2p": 0.034}}, "ground_state": {"method": "r²SCAN", "program": "our DFT code", "energy_above_hull_meV_per_atom": 2, "magnetic_order": "antiferromagnetic"}, "notes_on_the_results": {"notes": ["Within 1.5 eV of the Fermi level the density of states, per eV and atom and averaged over about 0.1 eV, is highest (2.08) at +1.45 eV. Within 1.5 eV of the Fermi level it is lowest (0.48) at the Fermi level."]}, "run_times": {"this_property": ["Our DFT code, r²SCAN single point with density of states (16 atoms, 220 k-points, 1,400-point k-mesh for the density of states, spin-polarised): 3.9 min on 16 vCPUs (Intel Xeon)."]}}